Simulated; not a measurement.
{"formula": "CrRh2Pd", "space_group": "R-3m", "property": "optical response and colour of a metal", "method": {"name": "r²SCAN", "program": "dft", "known_error": "In our tests on 21 metals, its reflectance near 633 nm missed the measured one by 4 percentage points in the median, but by 19 to 28 in copper, TiN and AuAl₂, and in an earlier test by 38 in VN."}, "notes": ["The spectrum is that of independent particles, without local fields or spin–orbit coupling. The free electrons' damping isn't calculated, but taken as 0.1 eV. The transitions between bands are smeared by 0.1 eV, and their lifetimes, which would smooth peaks and dips, are left out.", "A reflectance is a flat surface's at normal incidence, and the colour is that of its mirror reflection in daylight. They and ε are means over polarisations. The film is free-standing and has that mean ε, and the sunlight is AM1.5G. The sphere is far smaller than the wavelength, and a value for a range is a mean over photon energy.", "These are the figures of the magnetic order that is given, and can change much with that order. The plasma energy and colour can be far off if the moments are false. Its magnetic order, with its orbitals, has less symmetry than the structure, and so adds to any difference between polarisations. Domains, or warmth, would average that part out.", "The lowest plasmon is taken as the first energy at which ε₁ rises through zero with an ε₂ under 2, or under 5 if that zero is sharp. The strongest peak of energy loss can lie far higher. Over 8 eV ε₁ often grazes zero, so the plasmon can be many eV wide, and another zero could have counted. Its energy hasn't been tested against measurement.", "The remaining notes are on the crystal's structure and ground state.", "r²SCAN puts the magnetic metals Cr, Fe and Co too low in energy beside many of their compounds, so one that has been made can seem unstable, most of all where that element is among its competing phases.", "A non-collinear magnetic order, of which none was calculated, may be lower.", "r²SCAN can give a metal moments that are too large, or that the real one lacks, and can choose the wrong order."], "caution": "The crystal's structure or ground state is in some doubt; see the notes after the results.", "structure": {"cell": {"a": 2.708, "c": 26.237}, "sites": [["Cr", "3a", 0, 0, 0], ["Rh", "6c", 0, 0, 0.2556], ["Pd", "3b", 0, 0, 0.5]], "relaxed_in": "r²SCAN", "starting_structure": "a calculated one from the Alexandria database"}, "values": {"unscreened_plasma_energy_of_free_electrons_eV": 5.88, "polarisation_of_plasmon_and_onset": "across c", "lowest_plasmon_eV": 9.1, "interband_onset_eV": null, "reflectance_percent": {"450 nm": 69, "550 nm": 69, "633 nm": 71, "650 nm": 72}, "permittivity_at_633_nm": {"ε1": -15, "ε2": 30}, "interband_ε2": {"0.5 eV": 153, "0.75 eV": 83, "1 eV": 60, "1.25 eV": 51, "1.5 eV": 39, "2 eV": 29, "3 eV": 17, "5 eV": 5.8}, "plasmonic_quality_−ε1/ε2_at_633_nm": 0.52, "colour_CIELAB": {"L*": 87, "a*": 1, "b*": 0, "C*": 1}, "sunlight_absorbed_by_an_opaque_piece_percent": 25, "daylight_through_a_10_nm_film_percent": 13, "width_of_hyperbolic_range_eV": null, "absorption_of_a_small_sphere_in_water_um2_per_um3": {"400 to 700 nm": 9.3, "700 to 1350 nm": 2.4}, "mean_interband_ε2_from_800_to_2500_nm": 70}, "ground_state": {"method": "r²SCAN", "program": "dft", "energy_above_hull_meV_per_atom": 80, "magnetic_order": "antiferromagnetic"}, "notes_on_the_results": {"notes": ["The free electrons' plasma energy is 5.88 eV (6.9 across c and 2.8 along c). The plasmon is given for light polarised across c, where the crystal conducts best. With the transitions between bands, the lowest plasmon lies at 9.10 eV, where that polarisation's ε₁ rises through zero and ε₂, with the free electrons' part, is 1.6.", "For light polarised across c, the ε₂ of the transitions between bands is already over 1 at 0.3 eV, the lowest energy that is looked at, so no onset is given. A clear window, in which it stays under 1 just above the plasmon, is looked for only where the plasmon lies under 5 eV.", "At 633 nm, depending on the polarisation, it reflects 73% across c and 67% along c, a contrast of 6 points.", "The absorption of a small sphere of it in water has no strong, clear peak between 0.5 and 5 eV, but rises to 84 μm² per μm³ by 5 eV. The sphere's plasmon needs ε₁ near −3.5 and a small ε₂.", "From 0.76 eV to 1.22 eV, ε₁ is negative for one polarisation and positive for another, and that is the widest of several such stretches. But to count as hyperbolic it has to be larger in size than ε₂ in both, and no such range is 0.05 eV wide. Within that stretch it comes nearest at 1.00 eV, where ε is −64 + 60i across c and 9.2 + 71i along c.", "The order of its spins splits polarisations that the structure makes alike, so its contrast between polarisations and any hyperbolic range may owe something to that order, and aren't given as values.", "The remaining notes are on the crystal's structure and ground state.", "In its magnetic order, a distortion strains the crystal by up to 1.1% and shifts atoms by up to 0.02 Å, which is averaged out in the structure that is given."]}, "run_times": {"this_property": ["r²SCAN single point with independent-particle optics (8 atoms, 2,700 k-points, 146 bands, k·p interpolation between the k-points, spin-polarised): 3.0 min on 16 vCPUs (AMD EPYC)."]}}